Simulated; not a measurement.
{"formula": "C7H24NNaO5S2", "space_group": "P-1", "property": "electric field gradients and quadrupole couplings", "method": {"name": "r²SCAN+rVV10", "program": "dft", "known_error": "In our tests on 74 crystals, 83 quadrupole couplings of various elements lay typically 10% from the measured ones, and within 25% four times in five, though small ones can be far off."}, "notes": ["The gradients are for atoms at rest. Vzz is the tensor's principal value of largest size. A coupling is the size of eQVzz/h, for the isotope's tabulated quadrupole moment Q (Stone, IAEA, INDC(NDS)-0833, 2021). A site's number counts its element's sites in the structure's order.", "Our tests had no ²H, and no ¹⁴N in a molecule. Where water or a CH₃, NH₃ or NH₄ group turns, a measured coupling is an average, and can be far smaller.", "The remaining notes are on the crystal's structure and ground state.", "In a crystal of molecules, the gap in r²SCAN+rVV10 was typically 35 to 45% narrower than by G₀W₀ in our tests."], "caution": "Some of these results are doubtful; see the notes after them.", "structure": {"cell": {"a": 5.836, "b": 7.58, "c": 17.011, "alpha": 93.38, "beta": 95.96, "gamma": 105.69}, "sites": [["Na", "2i", 0.0043, 0.1661, 0.0712], ["C", "2i", 0.0476, 0.264, 0.5342], ["C", "2i", 0.1847, 0.2934, 0.7209], ["C", "2i", 0.2634, 0.4455, 0.3289], ["C", "2i", 0.2937, 0.3, 0.582], ["C", "2i", 0.3959, 0.136, 0.5758], ["C", "2i", 0.407, 0.7061, 0.6362], ["C", "2i", 0.4846, 0.5628, 0.6829], ["O", "2i", 0.2188, 0.473, 0.1171], ["O", "2i", 0.2226, 0.1461, 0.9644], ["O", "2i", 0.2439, 0.8418, 0.8224], ["O", "2i", 0.2678, 0.02, 0.1414], ["O", "2i", 0.2833, 0.7674, 0.0217], ["N", "2i", 0.3085, 0.3791, 0.6652], ["H", "2i", -0.0204, 0.3842, 0.5399], ["H", "2i", 0.0815, 0.8535, 0.4472], ["H", "2i", 0.0648, 0.2348, 0.4717], ["H", "2i", 0.132, 0.5326, 0.1513], ["H", "2i", 0.1384, 0.3117, 0.3078], ["H", "2i", 0.1767, 0.903, 0.7805], ["H", "2i", 0.1969, 0.2108, 0.9179], ["H", "2i", 0.1964, 0.9721, 0.1884], ["H", "2i", 0.2119, 0.5507, 0.2958], ["H", "2i", 0.2148, 0.7124, 0.8036], ["H", "2i", 0.2438, 0.473, 0.3913], ["H", "2i", 0.251, 0.6493, 0.0446], ["H", "2i", 0.2289, 0.7131, 0.6475], ["H", "2i", 0.2754, 0.0144, 0.5948], ["H", "2i", 0.2708, 0.8539, 0.0656], ["H", "2i", 0.3857, 0.5068, 0.142], ["H", "2i", 0.3981, 0.1725, 0.9743], ["H", "2i", 0.4177, 0.1078, 0.5137], ["H", "2i", 0.4409, 0.0699, 0.1581], ["H", "2i", 0.4131, 0.4107, 0.5553], ["H", "2i", 0.4035, 0.6789, 0.5721], ["H", "2i", 0.4294, 0.8361, 0.3886], ["H", "2i", 0.4664, 0.159, 0.3459], ["H", "2i", 0.4846, 0.6003, 0.7456], ["S", "2i", 0.0085, 0.9234, 0.2985], ["S", "2i", 0.2138, 0.4045, 0.8157]], "relaxed_in": "r²SCAN+rVV10", "starting_structure": "a measured one from the Crystallography Open Database"}, "values": {"sites": {"Na": {"Vzz_1e21_V_per_m2": -0.156, "asymmetry": 0.23, "Vzz_axis": "at 64° to its shortest bond (to O)", "isotope": "23Na", "quadrupole_coupling_size_MHz": 0.391, "highest_NQR_line_MHz": 0.197}, "C1": {"Vzz_1e21_V_per_m2": 0.89, "asymmetry": 0.84}, "C2": {"Vzz_1e21_V_per_m2": 2.63, "asymmetry": 0.34}, "C3": {"Vzz_1e21_V_per_m2": 0.62, "asymmetry": 0.45}, "C4": {"Vzz_1e21_V_per_m2": 3.31, "asymmetry": 0.16}, "C5": {"Vzz_1e21_V_per_m2": 0.95, "asymmetry": 0.56}, "C6": {"Vzz_1e21_V_per_m2": 0.62, "asymmetry": 0.61}, "C7": {"Vzz_1e21_V_per_m2": 3.39, "asymmetry": 0.52}, "O1": {"Vzz_1e21_V_per_m2": -13.8, "asymmetry": 0.85, "isotope": "17O", "quadrupole_coupling_size_MHz": 8.52, "highest_NQR_line_MHz": 2.31}, "O2": {"Vzz_1e21_V_per_m2": -13.8, "asymmetry": 0.83, "isotope": "17O", "quadrupole_coupling_size_MHz": 8.55, "highest_NQR_line_MHz": 2.33}, "O3": {"Vzz_1e21_V_per_m2": -13.6, "asymmetry": 0.9, "isotope": "17O", "quadrupole_coupling_size_MHz": 8.42, "highest_NQR_line_MHz": 2.26}, "O4": {"Vzz_1e21_V_per_m2": -12.6, "asymmetry": 0.89, "isotope": "17O", "quadrupole_coupling_size_MHz": 7.8, "highest_NQR_line_MHz": 2.1}, "O5": {"Vzz_1e21_V_per_m2": -12.5, "asymmetry": 0.89, "isotope": "17O", "quadrupole_coupling_size_MHz": 7.72, "highest_NQR_line_MHz": 2.08}, "N": {"Vzz_1e21_V_per_m2": -7.29, "asymmetry": 0.1, "isotope": "14N", "quadrupole_coupling_size_MHz": 3.6, "highest_NQR_line_MHz": 2.79}, "H1": {"Vzz_1e21_V_per_m2": 2.84, "asymmetry": 0.03, "isotope": "2H", "quadrupole_coupling_size_MHz": 0.196, "highest_NQR_line_MHz": 0.149}, "H2": {"Vzz_1e21_V_per_m2": 2.82, "asymmetry": 0.02, "isotope": "2H", "quadrupole_coupling_size_MHz": 0.195, "highest_NQR_line_MHz": 0.147}, "H3": {"Vzz_1e21_V_per_m2": 2.77, "asymmetry": 0.04, "isotope": "2H", "quadrupole_coupling_size_MHz": 0.191, "highest_NQR_line_MHz": 0.145}, "H4": {"Vzz_1e21_V_per_m2": 3.77, "asymmetry": 0.11, "isotope": "2H", "quadrupole_coupling_size_MHz": 0.26, "highest_NQR_line_MHz": 0.203}, "H5": {"Vzz_1e21_V_per_m2": 2.8, "asymmetry": 0.04, "isotope": "2H", "quadrupole_coupling_size_MHz": 0.193, "highest_NQR_line_MHz": 0.147}, "H6": {"Vzz_1e21_V_per_m2": 3.66, "asymmetry": 0.11, "isotope": "2H", "quadrupole_coupling_size_MHz": 0.253, "highest_NQR_line_MHz": 0.197}, "H7": {"Vzz_1e21_V_per_m2": 3.84, "asymmetry": 0.12, "isotope": "2H", "quadrupole_coupling_size_MHz": 0.265, "highest_NQR_line_MHz": 0.207}, "H8": {"Vzz_1e21_V_per_m2": 3.48, "asymmetry": 0.12, "isotope": "2H", "quadrupole_coupling_size_MHz": 0.24, "highest_NQR_line_MHz": 0.187}, "H9": {"Vzz_1e21_V_per_m2": 2.76, "asymmetry": 0.03, "isotope": "2H", "quadrupole_coupling_size_MHz": 0.191, "highest_NQR_line_MHz": 0.144}, "H10": {"Vzz_1e21_V_per_m2": 3.71, "asymmetry": 0.1, "isotope": "2H", "quadrupole_coupling_size_MHz": 0.257, "highest_NQR_line_MHz": 0.199}, "H11": {"Vzz_1e21_V_per_m2": 2.81, "asymmetry": 0.04, "isotope": "2H", "quadrupole_coupling_size_MHz": 0.194, "highest_NQR_line_MHz": 0.148}, "H12": {"Vzz_1e21_V_per_m2": 3.6, "asymmetry": 0.1, "isotope": "2H", "quadrupole_coupling_size_MHz": 0.249, "highest_NQR_line_MHz": 0.193}, "H13": {"Vzz_1e21_V_per_m2": 2.81, "asymmetry": 0.03, "isotope": "2H", "quadrupole_coupling_size_MHz": 0.194, "highest_NQR_line_MHz": 0.147}, "H14": {"Vzz_1e21_V_per_m2": 2.83, "asymmetry": 0.02, "isotope": "2H", "quadrupole_coupling_size_MHz": 0.196, "highest_NQR_line_MHz": 0.148}, "H15": {"Vzz_1e21_V_per_m2": 3.19, "asymmetry": 0.12, "isotope": "2H", "quadrupole_coupling_size_MHz": 0.221, "highest_NQR_line_MHz": 0.172}, "H16": {"Vzz_1e21_V_per_m2": 3.59, "asymmetry": 0.11, "isotope": "2H", "quadrupole_coupling_size_MHz": 0.248, "highest_NQR_line_MHz": 0.193}, "H17": {"Vzz_1e21_V_per_m2": 3.3, "asymmetry": 0.14, "isotope": "2H", "quadrupole_coupling_size_MHz": 0.228, "highest_NQR_line_MHz": 0.179}, "H18": {"Vzz_1e21_V_per_m2": 2.81, "asymmetry": 0.04, "isotope": "2H", "quadrupole_coupling_size_MHz": 0.194, "highest_NQR_line_MHz": 0.147}, "H19": {"Vzz_1e21_V_per_m2": 3.33, "asymmetry": 0.11, "isotope": "2H", "quadrupole_coupling_size_MHz": 0.23, "highest_NQR_line_MHz": 0.179}, "H20": {"Vzz_1e21_V_per_m2": 2.7, "asymmetry": 0.08, "isotope": "2H", "quadrupole_coupling_size_MHz": 0.187, "highest_NQR_line_MHz": 0.144}, "H21": {"Vzz_1e21_V_per_m2": 2.8, "asymmetry": 0.03, "isotope": "2H", "quadrupole_coupling_size_MHz": 0.194, "highest_NQR_line_MHz": 0.147}, "H22": {"Vzz_1e21_V_per_m2": 2.75, "asymmetry": 0.04, "isotope": "2H", "quadrupole_coupling_size_MHz": 0.19, "highest_NQR_line_MHz": 0.144}, "H23": {"Vzz_1e21_V_per_m2": 2.75, "asymmetry": 0.03, "isotope": "2H", "quadrupole_coupling_size_MHz": 0.19, "highest_NQR_line_MHz": 0.144}, "H24": {"Vzz_1e21_V_per_m2": 2.61, "asymmetry": 0.04, "isotope": "2H", "quadrupole_coupling_size_MHz": 0.181, "highest_NQR_line_MHz": 0.137}, "S1": {"Vzz_1e21_V_per_m2": 21.0, "asymmetry": 0.7, "isotope": "33S", "quadrupole_coupling_size_MHz": 35.3, "highest_NQR_line_MHz": 19.0}, "S2": {"Vzz_1e21_V_per_m2": 21.3, "asymmetry": 0.53, "isotope": "33S", "quadrupole_coupling_size_MHz": 35.7, "highest_NQR_line_MHz": 18.7}}}, "ground_state": {"method": "r²SCAN+rVV10", "program": "dft", "energy_above_hull_meV_per_atom": 58, "magnetic_order": "none"}, "notes_on_the_results": {"notes": ["Where the asymmetry is near 1, Vzz's sign and axis say little.", "The remaining notes are on the crystal's structure and ground state.", "Its volume ends 6% smaller than in the measured structure from which it began. The calculation leaves out thermal and zero-point expansion."]}, "run_times": {"this_property": ["r²SCAN+rVV10 single point with electric field gradients (80 atoms, 60 k-points): 45 s on 16 vCPUs (Intel Xeon)."]}}